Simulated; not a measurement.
{"formula": "Cd2ZnSe2S", "space_group": "Cmc2_1", "property": "Raman spectrum", "method": {"name": "harmonic modes at Γ, from force constants by displacements in r²SCAN+rVV10, and Born charges and Raman tensors by perturbation theory in r²SCAN, with Placzek's formula for a powder's areas at 532 nm and 300 K, off resonance", "program": "The DFT code, with our own scripts for the modes, their symmetries and their areas", "known_error": "In our tests on 40 insulators, half of 110 measured Raman lines were met within 1.4%, and nine in ten within 7%; the line of largest area was the one that is measured strongest in 8 of 10 crystals (whose spectra we took from memory), and no efficiency was set against a measured one."}, "notes": ["Strongest means of largest area. Widths aren't calculated, and a narrow line may stand taller.", "Only a few kinds of bond are examined in naming a mode's motion, so it may also stretch others.", "Stability away from Γ wasn't calculated.", "The remaining notes are on the crystal's structure and ground state.", "The gap in r²SCAN+rVV10 is typically 20 to 30% too narrow, by our tests."], "caution": "Some of these results are doubtful; see the notes after them.", "values": {"lines_allowed_by_symmetry": 33, "strongest_line_cm-1": 144, "strongest_line_percent_of_area": 31, "strongest_line_efficiency_1e-9_per_cm_per_sr": 140, "total_efficiency_1e-9_per_cm_per_sr": 450, "lines": [{"frequency_cm-1": 39, "symmetry": "A2", "area_percent_of_strongest": null, "kinetic_energy_and_motion": "Cd 61%, Se 28%"}, {"frequency_cm-1": 40, "symmetry": "A1", "area_percent_of_strongest": null, "kinetic_energy_and_motion": "Cd 59%, Se 30%"}, {"frequency_cm-1": 56, "symmetry": "B1", "area_percent_of_strongest": "<1", "kinetic_energy_and_motion": "Cd 75%, Se 25%"}, {"frequency_cm-1": 59, "symmetry": "A2", "area_percent_of_strongest": 2, "kinetic_energy_and_motion": "Cd 75%, Se 19%"}, {"frequency_cm-1": 67, "symmetry": "B2", "area_percent_of_strongest": 5, "kinetic_energy_and_motion": "Cd 64%, Se 17%"}, {"frequency_cm-1": 69, "symmetry": "A1", "area_percent_of_strongest": 34, "kinetic_energy_and_motion": "Cd 62%, Zn 18%, Se 15%"}, {"frequency_cm-1": 69, "symmetry": "A2", "area_percent_of_strongest": 7, "kinetic_energy_and_motion": "Cd 53%, Se 27%, Zn 19%"}, {"frequency_cm-1": 73, "symmetry": "B2", "area_percent_of_strongest": "<1", "kinetic_energy_and_motion": "Cd 51%, Zn 25%, Se 21%"}, {"frequency_cm-1": 75, "symmetry": "B1", "area_percent_of_strongest": 4, "kinetic_energy_and_motion": "Cd 65%, Zn 17%, Se 15%"}, {"frequency_cm-1": 88, "symmetry": "A1", "area_percent_of_strongest": 25, "kinetic_energy_and_motion": "Zn 64%, Cd 20%, S 15%"}, {"frequency_cm-1": 132, "symmetry": "B1", "area_percent_of_strongest": "<1", "kinetic_energy_and_motion": "Cd 56%, Zn 28%"}, {"frequency_cm-1": 133, "symmetry": "A2", "area_percent_of_strongest": 5, "kinetic_energy_and_motion": "Cd 53%, Zn 29%, Se 17%"}, {"frequency_cm-1": 137, "symmetry": "B2", "area_percent_of_strongest": "<1", "kinetic_energy_and_motion": "Cd 64%, Zn 30%"}, {"frequency_cm-1": 144, "symmetry": "A1", "area_percent_of_strongest": 100, "kinetic_energy_and_motion": "Cd 49%, Zn 28%, Se 23%"}, {"frequency_cm-1": 163, "symmetry": "B2", "area_percent_of_strongest": "<1", "kinetic_energy_and_motion": "Zn 60%, Se 25%"}, {"frequency_cm-1": 170, "symmetry": "B1", "area_percent_of_strongest": 5, "kinetic_energy_and_motion": "Se 78%, Cd 22%"}, {"frequency_cm-1": 171, "symmetry": "A1", "area_percent_of_strongest": 4, "kinetic_energy_and_motion": "Se 62%, Cd 32%"}, {"frequency_cm-1": 175, "symmetry": "A2", "area_percent_of_strongest": "<1", "kinetic_energy_and_motion": "Se 78%, Cd 18%"}, {"frequency_cm-1": 178, "symmetry": "B2", "area_percent_of_strongest": 4, "kinetic_energy_and_motion": "Se 64%, Cd 30%"}, {"frequency_cm-1": 181, "symmetry": "A2", "area_percent_of_strongest": 6, "kinetic_energy_and_motion": "Se 71%, Cd 27%"}, {"frequency_cm-1": 185, "symmetry": "B1", "area_percent_of_strongest": 1, "kinetic_energy_and_motion": "Se 73%, Cd 24%"}, {"frequency_cm-1": 186, "symmetry": "A1", "area_percent_of_strongest": 1, "kinetic_energy_and_motion": "Se 65%, Cd 25%"}, {"frequency_cm-1": 188, "symmetry": "B2", "area_percent_of_strongest": "<1", "kinetic_energy_and_motion": "Se 64%, Cd 25%"}, {"frequency_cm-1": 204, "symmetry": "A2", "area_percent_of_strongest": 2, "kinetic_energy_and_motion": "Se 58%, Zn 37%; stretches Zn–Se"}, {"frequency_cm-1": 204, "symmetry": "B2", "area_percent_of_strongest": 3, "kinetic_energy_and_motion": "Se 73%, Zn 19%; stretches Zn–Se"}, {"frequency_cm-1": 204, "symmetry": "B1", "area_percent_of_strongest": 4, "kinetic_energy_and_motion": "Se 56%, Zn 38%; stretches Zn–Se"}, {"frequency_cm-1": 207, "symmetry": "A1", "area_percent_of_strongest": 38, "kinetic_energy_and_motion": "Se 68%, Zn 29%; stretches Zn–Se"}, {"frequency_cm-1": 265, "symmetry": "A2", "area_percent_of_strongest": "<1", "kinetic_energy_and_motion": "S 87%"}, {"frequency_cm-1": 271, "symmetry": "B1", "area_percent_of_strongest": 7, "kinetic_energy_and_motion": "S 84%"}, {"frequency_cm-1": 276, "symmetry": "A1", "area_percent_of_strongest": 28, "kinetic_energy_and_motion": "S 86%; stretches Zn–S"}, {"frequency_cm-1": 291, "symmetry": "B2", "area_percent_of_strongest": 9, "kinetic_energy_and_motion": "S 80%, Zn 17%; stretches Zn–S"}, {"frequency_cm-1": 308, "symmetry": "B2", "area_percent_of_strongest": 3, "kinetic_energy_and_motion": "S 92%; stretches Zn–S"}, {"frequency_cm-1": 309, "symmetry": "A1", "area_percent_of_strongest": 23, "kinetic_energy_and_motion": "S 81%, Zn 17%; stretches Zn–S"}], "optical_modes_by_where_symmetry_allows_them": {"Raman": "8A2", "Raman and infrared": "9A1 + 7B1 + 9B2"}, "mean_electronic_permittivity": 6.06}, "structure": {"cell": {"a": 12.505, "b": 7.166, "c": 6.708}, "sites": [["Cd", "8b", 0.1588, 0.1754, 0], ["Zn", "4a", 0, 0.3515, 0.4833], ["Se", "8b", 0.1557, 0.1793, 0.6059], ["S", "4a", 0, 0.3563, 0.1348]], "relaxed_in": "r²SCAN+rVV10", "starting_structure": "a calculated one from the Alexandria database"}, "ground_state": {"method": "r²SCAN+rVV10", "program": "dft", "energy_above_hull_meV_per_atom": 22, "magnetic_order": "none"}, "notes_on_the_results": {"notes": ["Its lines under 50 cm⁻¹ aren't counted among the strongest, in the shares or in the efficiencies. They lie close to the laser's own line, and their areas go nearly as the inverse square of an unsure frequency. As calculated, and in percent of the strongest line above 50 cm⁻¹, those areas are 9 at 39 and 20 at 40 cm⁻¹.", "In the vibration at 144 cm⁻¹, with the largest move of an atom taken as 0.1 Å, the first-order changes of length include +0.05 to +0.07 Å for Zn–S (2.33 to 2.34 Å long), +0.06 Å for Cd–S (2.54 Å long) and −0.06 to −0.03 Å for Cd–Se (2.64 Å long).", "With a least direct gap of only 1.47 eV in r²SCAN+rVV10, the Raman strengths are rough, and in our test a gap of 1.2 eV gave ZnO the wrong strongest line. They grow fast as a gap narrows, so any error in the gap shows in them, and a laser of 2.33 eV that is near the real gap, or above it, gives other strengths, by resonance.", "Polar modes are given at their transverse frequencies, with only the Raman area that is scattered within about 15 cm⁻¹ of those. Their longitudinal and oblique waves scatter at other frequencies, up to 322 cm⁻¹, and are left out of the lines, the total and the shares."]}, "run_times": {"this_property": ["r²SCAN+rVV10 finite-difference Γ-point phonons with their ground state (12 atoms, 96 k-points): 8.4 min on 4 vCPUs (Intel Xeon 6975P-C).", "r²SCAN DFPT permittivity and Born charges with their ground state (12 atoms, 96 k-points, further k-points of its own for the field's response): 3.4 min on 4 vCPUs (Intel Xeon 6975P-C).", "r²SCAN DFPT Raman tensors and χ⁽²⁾ with their ground state (12 atoms, 4×4×4 k-mesh, 7×7×7 k-mesh for the density and further k-points of its own for the field's response): 12 min on 16 vCPUs (AMD EPYC).", "Together these used 4.1 vCPU-hours."]}}